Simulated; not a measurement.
{"formula": "RbCd2GaO4", "space_group": "I-42m", "property": "band gap", "method": {"name": "HSE06, without phonons or spin–orbit coupling, but for the values that name the coupling", "program": "dft", "known_error": "In our tests on 31 oxides and halides of Zn, Cd, Ga, In, Ge, Sn or Sb, HSE06's gap was nearly always narrower than the measured one, by 0.55 eV on average."}, "notes": ["Coordinates of k are in the reciprocal axes of the conventional cell."], "values": {"band_gap_eV": 2.32, "gap_type": "indirect", "valence_top_at": "zone-boundary point k = (0.5, 0, 0.5)", "conduction_bottom_at": "Γ", "least_direct_gap_eV": 2.39, "least_direct_gap_at": "Γ", "band_gap_with_spin_orbit_eV": 2.32}, "structure": {"cell": {"a": 5.666, "c": 7.682}, "sites": [["Rb", "2a", 0, 0, 0], ["Cd", "4d", 0, 0.5, 0.25], ["Ga", "2b", 0, 0, 0.5], ["O", "8i", 0.188, 0.188, 0.3594]], "relaxed_in": "r²SCAN", "starting_structure": "a calculated one from the Alexandria database"}, "ground_state": {"method": "r²SCAN", "program": "dft", "energy_above_hull_meV_per_atom": 82, "band_gap_eV": 1.37, "magnetic_order": "none"}, "notes_on_the_results": {"notes": ["Spin–orbit coupling doesn't change the gap in r²SCAN on this structure, and so is taken not to change HSE06's."]}, "run_times": {"this_property": ["HSE06 single point with band energies (8 atoms, 5×5×5 k-mesh, bands at 5 k-points): 35 s on 16 vCPUs (Intel Xeon).", "r²SCAN+SOC single point with band energies (8 atoms, 75 k-points, with a search for the band edges over many further k-points): 27 s on 16 vCPUs (Intel Xeon).", "Together these used 17 vCPU-minutes.", "Of these, the runs added for a study of the band edges with spin–orbit coupling (methods run: r²SCAN+SOC) used 7.2 vCPU-minutes.", "A calculation may also rest on runs that weren't added for it."]}}